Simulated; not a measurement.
{"material": "VPd₂ on ZnO(0001)", "family": "contacts to zinc oxide and gallium oxide", "design": {"semiconductor": "ZnO", "face": "(0001)", "contact": "VPd2"}, "name": "VPd₂ on ZnO(0001)", "semiconductor": "ZnO", "semiconductor_face": "(0001)", "contact": "VPd2", "contact_structure": "relaxed from COD 1523676", "contact_space_group": "Immm", "spin": "none, so any magnetic order is left out", "terminating_element": null, "segregated_element": null, "method": "Periodic cells of alternating semiconductor and contact, each with two interfaces and its own orientation of the contact, which takes the strain. The learned potential PET-MAD chose each cell's endings and arrangement. Our DFT code then relaxed all but the semiconductor's middle in r²SCAN (PAW, 480 eV). A barrier joins r²SCAN's Fermi level to the bulk's HSE06 band edges through the electrostatic potential in that middle, with spin–orbit coupling in the valence edge. It is the named face's, and the interface energy is the mean of that face's and the opposite one's. The interface energy is against the bulk semiconductor and the strained contact, whose strain energy is the learned potential's, at the chemical potentials given, which are in the middle of any range that is left free, and against the pure element for any added atoms. That with no reservoir has each cell at the potentials that favour it least, of those that the two crystals allow. A relaxation has settled once its forces are under 0.12 eV/Å and the next step promises under 0.03 eV, or once they are under 0.35 eV/Å and two steps have gained under 0.03 eV.", "check_against_measurements": {"summary": "This method failed its comparison with measurements on such contacts. Against published electron barriers of 28 contacts on ZnO and β-Ga₂O₃, it was 0.57 eV off (root mean square), and 0.28 eV too low on average. The difference between two contacts was 0.75 eV off, which is worse than the 0.25 eV of predicting none, as it makes barriers vary with the metal far more than measured ones do. Compounds and interface energies are unchecked. That comparison came before the search was made to favour stoichiometric faces, and a rerun of most of its cases was still worse than predicting none. The calculated gaps of ZnO and β-Ga₂O₃ are only 2.50 and 4.19 eV, against a measured 3.35 (as quoted in Allen's thesis, University of Canterbury, 2008) and 4.88 (as quoted by Mock et al., Physical Review B 96, 245205, 2017), so hole barriers are probably too low. So these values are this method's, and aren't known to be a real contact's.", "properties": {}}, "notes": ["on this polar face the barrier is rough, as the potential's slope in the semiconductor's middle is followed in a straight line to the face", "every interface is clean and at 0 K; the search lets the outer 3 to 4 Å of each crystal mix, which for a reactive metal can take up most or all of the contact, as that may be only 11 Å thick", "the search is short and can miss the lowest arrangement, and the barriers have no image lowering or band bending", "the k-mesh is shifted to leave out the zone's centre, so states at a band's very edge aren't sampled; a negative barrier means that the Fermi level lies in the band, and its size is rough", "VASP supplied the band edges' small steps from the k-mesh to the true extrema, and the spin–orbit shift", "in choosing the cells, any more or less O than a stoichiometric face has was priced at whichever end of the semiconductor's range of chemical potentials favours it least", "the search could add or remove outer atoms, so the element that meets the contact needn't be the one that usually ends this face"], "caution": "Some of these results are doubtful; see the notes after them.", "electron_barrier_eV": -0.72, "hole_barrier_eV": 3.22, "hse06_band_gap_eV": 2.5, "interface_energy_J_per_m2": 0.65, "interface_energy_with_no_reservoir_J_per_m2": 1.29, "values_are": "means over the cells", "cells_without_a_result": 0, "barrier_standard_error_eV": 0.19, "barrier_standard_error_is": "from the 0.27 eV by which such a contact's cells usually scatter", "chemical_potentials_against_the_elements_eV": {"Zn": -1.64, "O": -1.64, "V": -0.42, "Pd": -0.21}, "cells": [{"contact_face": "(001)", "contact_strains_percent": [3.2, 0.2], "area_angstrom2": 63.6, "formula": "O62Pd36V22Zn57", "electron_barrier_eV": -0.88, "hole_barrier_eV": 3.38, "interface_energy_J_per_m2": -0.04, "rough_electron_barrier_at_the_opposite_face_eV": 0.59, "k_mesh": [6, 2, 1], "largest_force_eV_per_angstrom": 0.095, "relaxation_settled": true, "thickest_mixed_layer_angstrom": 2.4, "contact_atoms": 58, "contact_atoms_over_3.6_angstrom_from_the_semiconductors": 32, "structure_from_the_learned_potential": {"lattice_angstrom": [[0.0, 5.61, 0.0], [-11.336, -2.805, 0.0], [-0.219, 0.127, 35.831]], "species": ["Pd", "Pd", "Pd", "Pd", "Pd", "Pd", "Pd", "Pd", "Pd", "Pd", "Pd", "Pd", "Zn", "V", "Zn", "V", "Zn", "V", "O", "O", "O", "O", "O", "O", "O", "V", "Zn", "Zn", "Zn", "Zn", "O", "O", "O", "O", "O", "O", "O", "Zn", "Zn", "Zn", "Zn", "Zn", "Zn", "Zn", "O", "O", "O", "O", "O", "O", "O", "Zn", "Zn", "Zn", "Zn", "Zn", "Zn", "Zn", "O", "O", "O", "O", "O", "O", "O", "Zn", "Zn", "Zn", "Zn", "Zn", "Zn", "Zn", "O", "O", "O", "O", "O", "O", "O", "Zn", "Zn", "Zn", "Zn", "Zn", "Zn", "Zn", "O", "O", "O", "O", "O", "O", "O", "Zn", "Zn", "Zn", "Zn", "Zn", "Zn", "Zn", "O", "O", "O", "O", "O", "O", "O", "Zn", "Zn", "Zn", "Zn", "Zn", "Zn", "Zn", "Zn", "Zn", "Zn", "O", "O", "O", "O", "O", "Zn", "Zn", "Zn", "Zn", "O", "O", "O", "O", "O", "O", "O", "V", "O", "Zn", "V", "V", "V", "V", "V", "Pd", "Pd", "Pd", "Pd", "Pd", "Pd", "Pd", "Pd", "Pd", "Pd", "Pd", "Pd", "V", "V", "V", "V", "V", "V", "Pd", "Pd", "Pd", "Pd", "Pd", "Pd", "Pd", "Pd", "Pd", "Pd", "Pd", "Pd", "V", "V", "V", "V", "V", "V"], "cartesian_positions_angstrom": [[-1.291, 2.98, -15.179], [-5.16, 2.954, -15.157], [-8.933, 2.949, -15.154], [-8.931, 0.153, -15.155], [-5.136, 0.146, -15.098], [-1.28, 0.167, -15.109], [-3.19, 1.591, -13.744], [-3.164, 4.391, -13.637], [-7.079, 1.509, -13.634], [-10.742, -1.24, -13.596], [-10.829, 1.508, -13.542], [-7.075, -1.216, -13.6], [-5.116, 3.089, -12.62], [-1.361, 2.78, -12.505], [-8.889, 2.845, -12.448], [-8.989, 0.021, -12.375], [-5.114, 0.226, -12.347], [-1.246, 0.266, -12.226], [-2.738, 0.079, -11.153], [-4.884, 1.924, -11.117], [-0.135, 0.165, -10.828], [-1.521, 2.872, -10.702], [-9.461, -0.095, -10.641], [-7.923, 2.843, -10.606], [-6.46, -0.23, -10.6], [-7.884, -1.082, -10.24], [-3.237, 1.729, -10.144], [-11.152, -0.897, -10.041], [-6.433, 1.708, -10.001], [-1.562, 4.68, -9.886], [-8.136, -0.904, -8.374], [-3.213, 1.846, -8.233], [-11.328, -0.912, -8.143], [-6.473, 1.849, -8.104], [-1.623, 4.679, -8.028], [-4.86, -0.958, -8.083], [-9.73, 1.907, -8.06], [-8.132, 2.779, -7.549], [-9.712, 0.09, -7.537], [-6.432, -0.049, -7.518], [-4.836, 2.831, -7.527], [-11.277, -2.794, -7.464], [-3.321, -0.021, -7.484], [-1.633, 2.768, -7.466], [-9.707, -0.005, -5.56], [-6.501, -0.004, -5.55], [-8.081, 2.826, -5.565], [-3.244, 0.006, -5.517], [-4.85, 2.787, -5.543], [-0.005, 0.014, -5.497], [-1.622, 2.803, -5.526], [0.013, 1.882, -4.895], [-8.105, -0.938, -4.895], [-9.701, 1.875, -4.92], [-4.872, -0.947, -4.914], [-6.479, 1.868, -4.915], [-1.624, 4.682, -4.9], [-3.245, 1.866, -4.888], [0.0, 1.87, -2.929], [-8.097, -0.935, -2.929], [-9.716, 1.87, -2.929], [-4.858, -0.935, -2.929], [-6.478, 1.87, -2.929], [-1.619, 4.675, -2.929], [-3.239, 1.87, -2.929], [-9.716, 0.0, -2.296], [-6.478, 0.0, -2.296], [-8.097, 2.805, -2.296], [-3.239, 0.0, -2.296], [-4.858, 2.805, -2.296], [0.0, 0.0, -2.296], [-1.619, 2.805, -2.296], [-9.716, 0.0, -0.316], [-6.478, 0.0, -0.316], [-8.097, 2.805, -0.316], [-3.239, 0.0, -0.316], [-4.858, 2.805, -0.316], [0.0, 0.0, -0.316], [-1.619, 2.805, -0.316], [0.0, 1.87, 0.316], [-8.097, -0.935, 0.316], [-9.716, 1.87, 0.316], [-4.858, -0.935, 0.316], [-6.478, 1.87, 0.316], [-1.619, 4.675, 0.316], [-3.239, 1.87, 0.316], [0.0, 1.87, 2.296], [-8.097, -0.935, 2.296], [-9.716, 1.87, 2.296], [-4.858, -0.935, 2.296], [-6.478, 1.87, 2.296], [-1.619, 4.675, 2.296], [-3.239, 1.87, 2.296], [-9.716, 0.0, 2.929], [-6.478, 0.0, 2.929], [-8.097, 2.805, 2.929], [-3.239, 0.0, 2.929], [-4.858, 2.805, 2.929], [0.0, 0.0, 2.929], [-1.619, 2.805, 2.929], [-9.721, 0.028, 4.922], [-6.499, -0.011, 4.948], [-8.11, 2.819, 4.923], [-3.249, -0.033, 4.942], [-4.847, 2.811, 4.932], [0.01, -0.02, 4.945], [-1.61, 2.815, 4.934], [0.018, 1.86, 5.47], [-8.142, -0.936, 5.526], [-9.695, 1.872, 5.572], [-4.881, -0.938, 5.535], [-6.489, 1.882, 5.45], [-1.614, 4.681, 5.526], [-3.225, 1.848, 5.444], [-8.014, 2.858, 8.198], [-4.79, 2.718, 7.997], [-1.587, 2.794, 7.962], [-3.164, 1.816, 7.446], [-6.445, 1.909, 7.445], [-9.619, 1.891, 7.594], [-0.004, 1.85, 7.46], [-8.23, -0.915, 7.542], [-3.252, -0.014, 8.131], [-6.625, 0.069, 7.966], [-9.807, 0.033, 8.225], [-11.282, -2.801, 8.101], [-4.942, -0.94, 7.599], [-1.612, 4.681, 7.592], [-11.032, -2.561, 10.037], [-10.832, 0.261, 9.958], [-6.889, 0.229, 9.994], [-3.904, 0.191, 10.018], [-6.995, 3.154, 9.958], [-5.414, -1.149, 10.206], [-4.085, 3.028, 9.899], [-3.172, 4.505, 11.465], [-10.975, 1.639, 11.262], [-3.724, 1.711, 11.148], [-10.899, -1.125, 11.219], [-7.119, 1.694, 11.255], [-7.37, -1.117, 11.385], [-1.497, 2.994, 12.383], [-1.481, 0.345, 12.486], [-9.143, 3.035, 12.501], [-9.121, 0.34, 12.508], [-5.363, 0.278, 12.549], [-5.365, 3.096, 12.536], [-11.07, 1.671, 13.965], [-3.457, 1.689, 13.922], [-10.957, -1.112, 13.964], [-3.39, 4.486, 14.02], [-7.222, 1.689, 13.988], [-7.273, -1.123, 14.026], [-1.556, 3.029, 15.298], [-5.336, 3.096, 15.328], [-9.128, 3.045, 15.327], [-1.551, 0.331, 15.3], [-5.34, 0.268, 15.326], [-9.125, 0.316, 15.329], [-11.001, -1.125, 16.629], [-3.461, 1.678, 16.612], [-7.209, 1.684, 16.645], [-11.028, 1.686, 16.63], [-3.445, 4.495, 16.647], [-7.224, -1.121, 16.664], [-1.57, 3.076, 18.016], [-5.321, 3.086, 18.051], [-9.115, 3.08, 18.035], [-1.567, 0.287, 18.051], [-5.335, 0.279, 18.076], [-9.121, 0.288, 18.026], [-3.435, 4.507, 19.415], [-7.252, -1.125, 19.387], [-11.001, -1.124, 19.344], [-3.439, 1.653, 19.388], [-7.235, 1.674, 19.391], [-11.018, 1.692, 19.352]]}, "structure_relaxed_in_r2scan": {"lattice_angstrom": [[0.0, 5.61, 0.0], [-11.336, -2.805, 0.0], [-0.192, 0.11, 35.813]], "species": ["Pd", "Pd", "Pd", "Pd", "Pd", "Pd", "Pd", "Pd", "Pd", "Pd", "Pd", "Pd", "Zn", "V", "Zn", "V", "Zn", "V", "O", "O", "O", "O", "O", "O", "O", "V", "Zn", "Zn", "Zn", "Zn", "O", "O", "O", "O", "O", "O", "O", "Zn", "Zn", "Zn", "Zn", "Zn", "Zn", "Zn", "O", "O", "O", "O", "O", "O", "O", "Zn", "Zn", "Zn", "Zn", "Zn", "Zn", "Zn", "O", "O", "O", "O", "O", "O", "O", "Zn", "Zn", "Zn", "Zn", "Zn", "Zn", "Zn", "O", "O", "O", "O", "O", "O", "O", "Zn", "Zn", "Zn", "Zn", "Zn", "Zn", "Zn", "O", "O", "O", "O", "O", "O", "O", "Zn", "Zn", "Zn", "Zn", "Zn", "Zn", "Zn", "O", "O", "O", "O", "O", "O", "O", "Zn", "Zn", "Zn", "Zn", "Zn", "Zn", "Zn", "Zn", "Zn", "Zn", "O", "O", "O", "O", "O", "Zn", "Zn", "Zn", "Zn", "O", "O", "O", "O", "O", "O", "O", "V", "O", "Zn", "V", "V", "V", "V", "V", "Pd", "Pd", "Pd", "Pd", "Pd", "Pd", "Pd", "Pd", "Pd", "Pd", "Pd", "Pd", "V", "V", "V", "V", "V", "V", "Pd", "Pd", "Pd", "Pd", "Pd", "Pd", "Pd", "Pd", "Pd", "Pd", "Pd", "Pd", "V", "V", "V", "V", "V", "V"], "cartesian_positions_angstrom": [[-1.304, 2.987, -15.145], [-5.165, 2.979, -15.132], [-8.918, 2.975, -15.134], [-8.912, 0.167, -15.128], [-5.155, 0.164, -15.063], [-1.3, 0.179, -15.083], [-3.208, 1.596, -13.731], [-3.165, 4.401, -13.605], [-7.075, 1.528, -13.62], [-10.752, -1.22, -13.612], [-10.839, 1.528, -13.564], [-7.073, -1.194, -13.542], [-5.123, 3.063, -12.615], [-1.361, 2.79, -12.522], [-8.895, 2.882, -12.482], [-9.036, 0.082, -12.426], [-5.114, 0.247, -12.349], [-1.254, 0.286, -12.272], [-2.756, 0.054, -11.167], [-4.881, 1.943, -11.077], [-0.176, 0.168, -10.843], [-1.526, 2.868, -10.708], [-9.454, -0.116, -10.638], [-7.934, 2.852, -10.58], [-6.484, -0.215, -10.584], [-7.901, -1.08, -10.233], [-3.208, 1.715, -10.164], [-11.158, -0.904, -10.049], [-6.435, 1.709, -9.994], [-1.581, 4.674, -9.909], [-8.121, -0.926, -8.35], [-3.206, 1.836, -8.235], [-11.324, -0.922, -8.141], [-6.469, 1.838, -8.09], [-1.62, 4.675, -8.041], [-4.852, -0.968, -8.055], [-9.724, 1.893, -8.028], [-8.125, 2.772, -7.537], [-9.701, 0.067, -7.54], [-6.428, -0.061, -7.514], [-4.823, 2.814, -7.534], [-11.281, -2.801, -7.471], [-3.308, -0.019, -7.488], [-1.626, 2.768, -7.482], [-9.706, -0.012, -5.551], [-6.498, -0.01, -5.54], [-8.077, 2.82, -5.55], [-3.24, 0.003, -5.511], [-4.846, 2.78, -5.538], [-0.005, 0.009, -5.492], [-1.62, 2.799, -5.53], [0.013, 1.878, -4.901], [-8.103, -0.94, -4.897], [-9.701, 1.87, -4.93], [-4.868, -0.952, -4.924], [-6.473, 1.864, -4.918], [-1.622, 4.676, -4.905], [-3.238, 1.864, -4.893], [0.0, 1.87, -2.929], [-8.097, -0.935, -2.929], [-9.716, 1.87, -2.929], [-4.858, -0.935, -2.929], [-6.478, 1.87, -2.929], [-1.619, 4.675, -2.929], [-3.239, 1.87, -2.929], [-9.716, 0.0, -2.296], [-6.478, 0.0, -2.296], [-8.097, 2.805, -2.296], [-3.239, 0.0, -2.296], [-4.858, 2.805, -2.296], [0.0, 0.0, -2.296], [-1.619, 2.805, -2.296], [-9.716, 0.0, -0.316], [-6.478, 0.0, -0.316], [-8.097, 2.805, -0.316], [-3.239, 0.0, -0.316], [-4.858, 2.805, -0.316], [0.0, 0.0, -0.316], [-1.619, 2.805, -0.316], [0.0, 1.87, 0.316], [-8.097, -0.935, 0.316], [-9.716, 1.87, 0.316], [-4.858, -0.935, 0.316], [-6.478, 1.87, 0.316], [-1.619, 4.675, 0.316], [-3.239, 1.87, 0.316], [0.0, 1.87, 2.296], [-8.097, -0.935, 2.296], [-9.716, 1.87, 2.296], [-4.858, -0.935, 2.296], [-6.478, 1.87, 2.296], [-1.619, 4.675, 2.296], [-3.239, 1.87, 2.296], [-9.716, 0.0, 2.929], [-6.478, 0.0, 2.929], [-8.097, 2.805, 2.929], [-3.239, 0.0, 2.929], [-4.858, 2.805, 2.929], [0.0, 0.0, 2.929], [-1.619, 2.805, 2.929], [-9.729, 0.039, 4.914], [-6.504, -0.01, 4.938], [-8.123, 2.827, 4.914], [-3.262, -0.033, 4.93], [-4.856, 2.82, 4.921], [0.002, -0.012, 4.938], [-1.62, 2.824, 4.93], [0.013, 1.87, 5.476], [-8.149, -0.928, 5.534], [-9.704, 1.882, 5.586], [-4.891, -0.933, 5.564], [-6.498, 1.887, 5.448], [-1.625, 4.696, 5.539], [-3.24, 1.85, 5.448], [-8.015, 2.88, 8.197], [-4.812, 2.718, 8.012], [-1.619, 2.805, 7.911], [-3.188, 1.81, 7.446], [-6.468, 1.919, 7.431], [-9.636, 1.918, 7.605], [-0.019, 1.866, 7.468], [-8.249, -0.897, 7.542], [-3.275, -0.012, 8.169], [-6.636, 0.084, 7.978], [-9.822, 0.057, 8.219], [-11.302, -2.778, 8.122], [-4.962, -0.939, 7.617], [-1.629, 4.694, 7.605], [-11.061, -2.561, 10.073], [-10.76, 0.244, 9.999], [-6.853, 0.228, 9.995], [-3.884, 0.143, 10.065], [-7.013, 3.164, 9.965], [-5.406, -1.158, 10.24], [-4.166, 2.954, 9.902], [-3.201, 4.499, 11.559], [-10.928, 1.633, 11.256], [-3.715, 1.702, 11.174], [-10.885, -1.137, 11.243], [-7.118, 1.687, 11.271], [-7.346, -1.117, 11.385], [-1.469, 2.981, 12.37], [-1.44, 0.325, 12.478], [-9.123, 3.036, 12.488], [-9.092, 0.322, 12.51], [-5.382, 0.274, 12.562], [-5.365, 3.1, 12.544], [-11.044, 1.649, 13.952], [-3.442, 1.682, 13.893], [-10.929, -1.123, 13.958], [-3.363, 4.48, 14.042], [-7.224, 1.692, 13.984], [-7.27, -1.133, 14.005], [-1.54, 3.038, 15.312], [-5.316, 3.101, 15.338], [-9.102, 3.062, 15.341], [-1.538, 0.316, 15.296], [-5.312, 0.255, 15.327], [-9.104, 0.288, 15.351], [-10.993, -1.13, 16.635], [-3.439, 1.671, 16.597], [-7.186, 1.677, 16.653], [-11.009, 1.68, 16.634], [-3.434, 4.485, 16.663], [-7.194, -1.124, 16.663], [-1.554, 3.069, 18.018], [-5.305, 3.076, 18.053], [-9.097, 3.079, 18.031], [-1.552, 0.282, 18.054], [-5.308, 0.275, 18.086], [-9.102, 0.28, 18.024], [-3.421, 4.497, 19.411], [-7.227, -1.126, 19.392], [-10.975, -1.123, 19.333], [-3.432, 1.665, 19.387], [-7.203, 1.672, 19.387], [-10.995, 1.688, 19.356]]}}, {"contact_face": "(010)", "contact_strains_percent": [3.2, -1.9], "area_angstrom2": 45.4, "formula": "O45Pd27V14Zn45", "electron_barrier_eV": -0.56, "hole_barrier_eV": 3.05, "interface_energy_J_per_m2": 1.33, "rough_electron_barrier_at_the_opposite_face_eV": 0.32, "k_mesh": [6, 4, 1], "largest_force_eV_per_angstrom": 0.072, "relaxation_settled": true, "thickest_mixed_layer_angstrom": 2.5, "contact_atoms": 41, "contact_atoms_over_3.6_angstrom_from_the_semiconductors": 24, "structure_from_the_learned_potential": {"lattice_angstrom": [[0.0, 5.61, 0.0], [-8.097, -2.805, 0.0], [4.11, 3.276, 37.051]], "species": ["Pd", "Pd", "V", "V", "Pd", "Pd", "Pd", "Pd", "V", "V", "Pd", "Pd", "O", "O", "O", "O", "O", "Zn", "Zn", "Zn", "Zn", "Zn", "O", "O", "O", "O", "O", "Zn", "Zn", "Zn", "Zn", "Zn", "O", "O", "O", "O", "O", "Zn", "Zn", "Zn", "Zn", "Zn", "O", "O", "O", "O", "O", "Zn", "Zn", "Zn", "Zn", "Zn", "O", "O", "O", "O", "O", "Zn", "Zn", "Zn", "Zn", "Zn", "O", "O", "O", "O", "O", "Zn", "Zn", "Zn", "Zn", "Zn", "O", "O", "O", "O", "O", "Zn", "Zn", "Zn", "Zn", "Zn", "O", "O", "Zn", "Zn", "O", "O", "O", "Zn", "Zn", "Zn", "O", "O", "O", "V", "Zn", "Zn", "Zn", "O", "O", "Pd", "Pd", "Zn", "V", "Zn", "Pd", "Pd", "Pd", "Pd", "Pd", "V", "V", "V", "V", "Pd", "Pd", "Pd", "Pd", "V", "V", "Pd", "Pd", "Pd", "Pd", "V", "V", "Pd", "Pd", "Pd", "Pd"], "cartesian_positions_angstrom": [[-7.61, -1.333, -14.637], [-2.175, 1.46, -14.625], [-4.886, -1.244, -14.591], [-4.898, 1.394, -14.585], [-2.157, 4.278, -14.568], [-7.622, 1.46, -14.575], [-3.582, 2.872, -12.801], [-6.209, 2.878, -12.804], [-0.736, 0.208, -12.774], [-0.945, 2.696, -12.772], [-3.52, 0.083, -12.73], [-6.275, 0.046, -12.721], [-0.182, 0.007, -10.987], [-1.455, 2.788, -10.968], [-4.848, 2.843, -10.692], [-3.203, -0.013, -10.55], [-6.507, -0.009, -10.534], [-6.441, 1.872, -10.167], [-3.258, 1.865, -10.161], [-4.854, -0.926, -10.087], [-1.651, 4.584, -10.086], [-8.055, -1.024, -10.068], [-6.5, 1.9, -8.198], [-3.216, 1.895, -8.191], [-1.59, 4.642, -8.161], [-0.025, 1.839, -8.147], [-4.856, -0.922, -8.1], [-3.227, 0.014, -7.535], [-6.484, 0.02, -7.535], [-4.859, 2.807, -7.526], [-1.626, 2.787, -7.466], [0.004, 5.589, -7.466], [-6.482, 0.006, -5.561], [-3.233, 0.005, -5.561], [-4.858, 2.802, -5.554], [-0.0, 0.0, -5.522], [-1.619, 2.805, -5.521], [0.009, 1.875, -4.893], [-4.858, -0.933, -4.915], [-6.47, 1.866, -4.896], [-1.629, 4.679, -4.892], [-3.248, 1.865, -4.896], [0.0, 1.87, -2.929], [-4.858, -0.935, -2.929], [-6.478, 1.87, -2.929], [-1.619, 4.675, -2.929], [-3.239, 1.87, -2.929], [-6.478, 0.0, -2.296], [-3.239, 0.0, -2.296], [-4.858, 2.805, -2.296], [0.0, 0.0, -2.296], [-1.619, 2.805, -2.296], [-6.478, 0.0, -0.316], [-3.239, 0.0, -0.316], [-4.858, 2.805, -0.316], [0.0, 0.0, -0.316], [-1.619, 2.805, -0.316], [0.0, 1.87, 0.316], [-4.858, -0.935, 0.316], [-6.478, 1.87, 0.316], [-1.619, 4.675, 0.316], [-3.239, 1.87, 0.316], [0.0, 1.87, 2.296], [-4.858, -0.935, 2.296], [-6.478, 1.87, 2.296], [-1.619, 4.675, 2.296], [-3.239, 1.87, 2.296], [-6.478, 0.0, 2.929], [-3.239, 0.0, 2.929], [-4.858, 2.805, 2.929], [0.0, 0.0, 2.929], [-1.619, 2.805, 2.929], [-6.481, -0.006, 4.926], [-3.258, -0.017, 4.959], [-4.871, 2.807, 4.929], [0.002, 0.012, 4.925], [-1.598, 2.812, 4.915], [0.004, 1.87, 5.548], [-4.898, -0.95, 5.532], [-6.49, 1.856, 5.516], [-1.6, 4.672, 5.499], [-3.228, 1.89, 5.443], [-6.489, 1.837, 7.5], [-3.199, 1.894, 7.439], [-3.276, 0.027, 7.81], [-6.518, -0.002, 8.243], [0.002, 1.871, 7.543], [-1.623, 4.708, 7.532], [-4.903, -0.964, 7.611], [-4.843, 2.744, 8.076], [-8.08, -2.8, 8.11], [-1.611, 2.826, 8.144], [-4.729, 1.842, 9.853], [-1.722, 2.922, 10.074], [-7.82, -2.792, 10.11], [-6.313, 1.841, 10.664], [-3.235, 2.105, 11.145], [-1.301, 4.626, 11.066], [-0.337, 1.841, 11.055], [-6.92, 0.246, 10.212], [-5.633, -2.189, 11.676], [-2.189, 0.549, 12.868], [-1.976, 3.332, 13.147], [-4.757, 0.573, 13.137], [-4.852, 3.304, 13.206], [-7.448, 0.596, 13.112], [-7.603, -2.294, 13.108], [-6.188, -0.85, 14.915], [-3.483, -0.864, 14.957], [-6.173, 1.956, 14.963], [-3.464, 1.934, 14.983], [-0.806, 1.866, 15.006], [-0.824, 4.844, 15.006], [-4.838, 0.526, 16.833], [-4.823, 3.354, 16.84], [-7.565, 0.543, 16.815], [-7.545, -2.253, 16.854], [-2.107, 3.349, 16.857], [-2.094, 0.537, 16.871], [-0.77, 4.745, 18.714], [-0.779, 1.945, 18.714], [-3.516, -0.86, 18.714], [-3.516, 1.944, 18.719], [-6.151, -0.859, 18.709], [-6.15, 1.943, 18.713], [-4.83, 0.522, 20.572], [-4.836, 3.362, 20.577], [-7.554, 0.534, 20.568], [-7.558, -2.255, 20.591], [-2.101, 3.354, 20.567], [-2.094, 0.532, 20.582]]}, "structure_relaxed_in_r2scan": {"lattice_angstrom": [[0.0, 5.61, 0.0], [-8.097, -2.805, 0.0], [4.104, 3.275, 37.066]], "species": ["Pd", "Pd", "V", "V", "Pd", "Pd", "Pd", "Pd", "V", "V", "Pd", "Pd", "O", "O", "O", "O", "O", "Zn", "Zn", "Zn", "Zn", "Zn", "O", "O", "O", "O", "O", "Zn", "Zn", "Zn", "Zn", "Zn", "O", "O", "O", "O", "O", "Zn", "Zn", "Zn", "Zn", "Zn", "O", "O", "O", "O", "O", "Zn", "Zn", "Zn", "Zn", "Zn", "O", "O", "O", "O", "O", "Zn", "Zn", "Zn", "Zn", "Zn", "O", "O", "O", "O", "O", "Zn", "Zn", "Zn", "Zn", "Zn", "O", "O", "O", "O", "O", "Zn", "Zn", "Zn", "Zn", "Zn", "O", "O", "Zn", "Zn", "O", "O", "O", "Zn", "Zn", "Zn", "O", "O", "O", "V", "Zn", "Zn", "Zn", "O", "O", "Pd", "Pd", "Zn", "V", "Zn", "Pd", "Pd", "Pd", "Pd", "Pd", "V", "V", "V", "V", "Pd", "Pd", "Pd", "Pd", "V", "V", "Pd", "Pd", "Pd", "Pd", "V", "V", "Pd", "Pd", "Pd", "Pd"], "cartesian_positions_angstrom": [[-7.608, -1.339, -14.663], [-2.168, 1.471, -14.648], [-4.884, -1.214, -14.591], [-4.892, 1.361, -14.579], [-2.152, 4.289, -14.584], [-7.62, 1.452, -14.59], [-3.572, 2.874, -12.792], [-6.211, 2.879, -12.799], [-0.709, 0.232, -12.785], [-0.962, 2.692, -12.784], [-3.516, 0.099, -12.709], [-6.272, 0.031, -12.705], [-0.179, 0.003, -10.974], [-1.464, 2.794, -10.956], [-4.856, 2.842, -10.669], [-3.199, -0.011, -10.519], [-6.525, -0.002, -10.507], [-6.471, 1.886, -10.175], [-3.246, 1.876, -10.164], [-4.862, -0.917, -10.092], [-1.644, 4.58, -10.082], [-8.075, -1.027, -10.064], [-6.504, 1.9, -8.182], [-3.218, 1.896, -8.174], [-1.59, 4.639, -8.14], [-0.032, 1.837, -8.126], [-4.86, -0.924, -8.086], [-3.227, 0.013, -7.549], [-6.49, 0.019, -7.549], [-4.862, 2.805, -7.536], [-1.628, 2.788, -7.463], [0.002, 5.59, -7.464], [-6.484, 0.005, -5.557], [-3.234, 0.004, -5.557], [-4.86, 2.8, -5.548], [-0.001, -0.002, -5.508], [-1.621, 2.803, -5.507], [0.01, 1.875, -4.901], [-4.859, -0.933, -4.928], [-6.469, 1.865, -4.904], [-1.632, 4.68, -4.9], [-3.25, 1.864, -4.905], [0.0, 1.87, -2.929], [-4.858, -0.935, -2.929], [-6.478, 1.87, -2.929], [-1.619, 4.675, -2.929], [-3.239, 1.87, -2.929], [-6.478, 0.0, -2.296], [-3.239, 0.0, -2.296], [-4.858, 2.805, -2.296], [0.0, 0.0, -2.296], [-1.619, 2.805, -2.296], [-6.478, 0.0, -0.316], [-3.239, 0.0, -0.316], [-4.858, 2.805, -0.316], [0.0, 0.0, -0.316], [-1.619, 2.805, -0.316], [0.0, 1.87, 0.316], [-4.858, -0.935, 0.316], [-6.478, 1.87, 0.316], [-1.619, 4.675, 0.316], [-3.239, 1.87, 0.316], [0.0, 1.87, 2.296], [-4.858, -0.935, 2.296], [-6.478, 1.87, 2.296], [-1.619, 4.675, 2.296], [-3.239, 1.87, 2.296], [-6.478, 0.0, 2.929], [-3.239, 0.0, 2.929], [-4.858, 2.805, 2.929], [0.0, 0.0, 2.929], [-1.619, 2.805, 2.929], [-6.479, -0.007, 4.91], [-3.261, -0.016, 4.945], [-4.87, 2.818, 4.918], [-0.002, 0.015, 4.913], [-1.594, 2.819, 4.905], [0.009, 1.876, 5.564], [-4.899, -0.941, 5.564], [-6.49, 1.857, 5.52], [-1.603, 4.68, 5.521], [-3.225, 1.893, 5.451], [-6.484, 1.839, 7.485], [-3.19, 1.898, 7.432], [-3.268, 0.039, 7.872], [-6.522, 0.018, 8.304], [0.016, 1.883, 7.544], [-1.622, 4.719, 7.533], [-4.9, -0.945, 7.633], [-4.838, 2.755, 8.08], [-8.068, -2.792, 8.131], [-1.605, 2.83, 8.169], [-4.735, 1.85, 9.837], [-1.707, 2.919, 10.086], [-7.796, -2.815, 10.106], [-6.291, 1.857, 10.696], [-3.233, 2.137, 11.141], [-1.286, 4.637, 11.087], [-0.328, 1.837, 11.08], [-6.897, 0.235, 10.273], [-5.638, -2.226, 11.681], [-2.198, 0.559, 12.856], [-2.003, 3.338, 13.128], [-4.762, 0.547, 13.15], [-4.839, 3.288, 13.225], [-7.47, 0.591, 13.129], [-7.588, -2.298, 13.095], [-6.185, -0.845, 14.901], [-3.478, -0.879, 14.935], [-6.164, 1.949, 14.957], [-3.458, 1.926, 14.964], [-0.798, 1.88, 14.99], [-0.836, 4.809, 15.014], [-4.839, 0.531, 16.838], [-4.819, 3.342, 16.845], [-7.561, 0.539, 16.83], [-7.546, -2.255, 16.828], [-2.115, 3.34, 16.85], [-2.105, 0.526, 16.87], [-0.774, 4.742, 18.713], [-0.782, 1.934, 18.718], [-3.516, -0.869, 18.719], [-3.514, 1.938, 18.723], [-6.16, -0.862, 18.708], [-6.16, 1.94, 18.712], [-4.834, 0.521, 20.578], [-4.839, 3.36, 20.589], [-7.551, 0.531, 20.57], [-7.555, -2.255, 20.583], [-2.106, 3.349, 20.566], [-2.097, 0.524, 20.577]]}}], "notes_on_the_results": {"notes": ["in cells 1 and 2 one or more of the contact's atoms have at least four O neighbours, as in their oxide, which the mixed layer's thickness can miss; the barrier is that of this reacted interface", "at electron barriers under 0.37 eV the Fermi level is inside r²SCAN's own conduction band, whose electrons may hold the barrier up", "in all of its cells the two crystals have mixed, so the interface isn't abrupt: the barrier there is that of the mixed layer found, and not of the contact's own crystal and face, and the interface energy includes the heat of that reaction, as far as this thin cell and short search let it go", "the search could add or remove atoms at the chemical potentials given, as if from a reservoir, and the interface energy includes what that gained; had the two crystals been their only source, with pure elements left over, the same cells would give 1.29 J/m², or less if those elements reacted in turn"]}, "run_times": ["structure search with the learned potential PET-MAD, 5 runs (131 to 206 atoms): 760 to 1,084 s each on 16 vCPUs (AMD EPYC).", "r²SCAN relaxation in our DFT code, 2 runs (131 to 177 atoms): 261 to 495 s each on 16 vCPUs (AMD EPYC, Intel Xeon).", "r²SCAN single point in our DFT code (177 atoms): 2,684 s on 16 vCPUs (Intel Xeon).", "r²SCAN single point in our DFT code (131 atoms): 218 s on 16 vCPUs (AMD EPYC)."]}